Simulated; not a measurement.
{"formula": "CrSn2F6", "space_group": "P-1", "property": "magnetic ordering temperature, exchange couplings and magnons", "method": {"name": "r²SCAN+U+rVV10 (U = 1 eV on Cr) fit to collinear orders' energies, with a classical Monte Carlo", "program": "The DFT code and UppASD 6.0.2", "known_error": "On oxides and fluorides with a U it was mostly too low, and came within a quarter of the measured ordering temperature for 7 of 9 in our first test but only 1 of 11 in a second, where it gave 0.1 to 2 times the measured one, and it was far too high for a ferromagnetic iodide."}, "notes": ["These values belong to the calculated collinear order, which may well not be the real one, and another order would have others.", "The couplings are from the energies of collinear orders, with the relaxed crystal held. 28 runs were made, in cells of up to 36 atoms. The k-meshes have 18 to 48 points.", "The magnons are from linear spin-wave theory without anisotropy.", "The Curie–Weiss temperature is much rougher than an ordering temperature, and can have the wrong sign where couplings compete.", "A coupling's neighbours are the number of such pairs that an atom of its first site has, on average.", "With the same couplings, quantum spins S would have mean-field and Curie–Weiss temperatures (S + 1)/S times as large as these classical ones.", "With a U the couplings and magnons may still be too strong. Classical spins order too low, which can hide that in the temperature.", "The values leave out spin–orbit coupling.", "The remaining notes are on the crystal's structure and ground state.", "In our tests on five chlorides and bromides, the gap in r²SCAN with a U was up to 1.5 eV too narrow. We have tested no fluoride, whose gap may be several eV too narrow.", "r²SCAN+U+rVV10 can choose the wrong magnetic order, or give one to a crystal that really has none."], "caution": "The crystal's structure or ground state is in some doubt; see the notes after the results.", "values": {"neel_temperature_K": 1.8, "mean_field_temperature_K": 2.5, "curie_weiss_temperature_K": -0.54, "model_keeps_the_order": true, "magnon_bandwidth_meV": 0.46, "fastest_magnon_speed_km_per_s": 0.19, "slowest_magnon_speed_km_per_s": 0.04, "mean_spins_with_what_they_induce_μB": {"Cr": 4.0}, "chief_couplings": [{"pair": "Cr–Cr", "distance_Å": 4.71, "neighbours": 2, "spins": "opposed", "J_meV": -0.1}, {"pair": "Cr–Cr", "distance_Å": 5.23, "neighbours": 2, "spins": "parallel", "J_meV": 0.01}, {"pair": "Cr–Cr", "distance_Å": 6.49, "neighbours": 2, "spins": "parallel", "J_meV": 0.12}, {"pair": "Cr–Cr", "distance_Å": 6.92, "neighbours": 2, "spins": "opposed", "J_meV": -0.06}, {"pair": "Cr–Cr", "distance_Å": 7.16, "neighbours": 2, "spins": "opposed", "J_meV": 0.01}, {"pair": "Cr–Cr", "distance_Å": 7.27, "neighbours": 2, "spins": "opposed", "J_meV": 0.0}, {"pair": "Cr–Cr", "distance_Å": 7.55, "neighbours": 2, "spins": "opposed", "J_meV": -0.04}, {"pair": "Cr–Cr", "distance_Å": 8.01, "neighbours": 2, "spins": "opposed", "J_meV": -0.01}, {"pair": "Cr–Cr", "distance_Å": 9.24, "neighbours": 2, "spins": "parallel", "J_meV": -0.01}]}, "structure": {"cell": {"a": 4.71, "b": 5.232, "c": 6.031, "alpha": 70.01, "beta": 84.27, "gamma": 91.94}, "sites": [["Cr", "1a", 0, 0, 0], ["Sn", "2i", 0.334, 0.3601, 0.3089], ["F", "2i", -0.0705, 0.3056, 0.7147], ["F", "2i", -0.0539, 0.2236, 0.2103], ["F", "2i", 0.5567, 0.721, 0.0278]], "relaxed_in": "r²SCAN+U+rVV10 (U = 1 eV on Cr)", "starting_structure": "a calculated one from the Alexandria database"}, "ground_state": {"method": "r²SCAN+U+rVV10", "program": "dft", "energy_above_hull_meV_per_atom": 73, "magnetic_order": "antiferromagnetic", "kind_of_order_is_decided_in_this_method": false}, "notes_on_the_results": {"notes": ["They are fitted to E = −Σ J e·e over pairs of unit vectors, so a positive J favours parallel spins. There are 11 couplings, out to 9.2 Å, which take in those of longer bonds. Of the couplings, 2 are too small to tell from none, and taken as none. The fit misses the energies by 0.00 meV per spin, where those energies span 0.53 meV per spin.", "All of one atom's couplings add up to: Cr +0.65 meV. In such a sum each counts as positive where it favours this order. In the model, parallel spins lie 0.39 meV per spin above this order, with the structure held.", "In the model this order is stable against every small turn, so no spiral, canting or other order lies lower.", "The remaining notes are on the crystal's structure and ground state.", "The crystal's relaxation moved far from the starting structure.", "The magnetic order is undecided, since the lowest states are too close to rank with confidence.", "The gap depends on the order: in r²SCAN+U+rVV10 and on the same k-points, another state, with a net moment of 4.0 μB per formula unit, has a gap that is 0.10 eV narrower."]}, "run_times": {"this_property": ["r²SCAN+U+rVV10 single point, 28 runs (spin-polarised): from 8 s (18 atoms, 36 k-points) to 35 s (36 atoms, 24 k-points) on 16 vCPUs (AMD EPYC), summing to 7.7 min.", "UppASD, classical Heisenberg Monte Carlo temperature scan with the model's ground state and spin waves (2 spins and 18 couplings per cell, supercells of some thousands of spins): 25 s on 16 vCPUs (Intel Xeon).", "Together these used 2.2 vCPU-hours."]}}